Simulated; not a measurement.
{"formula": "La3NpO4Cl4", "space_group": "P4mm", "property": "relaxed structure and formation energy", "method": {"name": "r²SCAN+U (U = 1 eV on Np)", "program": "dft", "known_error": "On 18 oxides and halides of Np and Pu in our tests, each left out of the fit of its elements' energies, it missed measured formation enthalpies by 0.04 eV per atom on average, but, partly against estimated enthalpies, it put some halides 0.05 to 0.27 too low."}, "notes": ["A learned potential took the relaxation's first steps, and DFT finished it. No distortion of lower symmetry was looked for, except any that an order of spins or orbitals brings, so the crystal may be unstable against one.", "The values with spin–orbit coupling rest on a further run, with no atom moved and the spins started along c. All the others leave it out.", "The hull is built from a list of measured and predicted phases of these elements, in the same method. Most of those were relaxed by a learned potential and then loosely by DFT, which in a few left the potential's cell as it was.", "The energies of the metals with a U, and of O₂, F₂ and Cl₂, each have a shift that is fitted to measured formation enthalpies.", "In our tests on halides, partly against estimated enthalpies, the method favoured trivalent Np too much, by up to 0.25 eV per atom, which bears on the energy above the hull.", "A label such as La1 counts that element's sites, in the structure's order.", "The formation energy is relative to double hcp La, Np's fitted energy, O₂'s fitted energy and Cl₂'s fitted energy.", "Our list of phases has no other structure of this formula, so none was compared.", "The moments on neptunium are the spins alone, without the orbital moment, which opposes the spin and is usually as large or larger. The real moments on neptunium, and their order, may be quite different, or they may vanish.", "Neptunium has no stable isotope, so this crystal is radioactive.", "The formation energy isn't corrected for spin–orbit coupling.", "In our tests on NpO₂ and PuO₂, the gap in r²SCAN+U was 0.9 to 1.4 eV too narrow (against the measured gaps in McCleskey et al., J. Appl. Phys. 113, 013515, 2013).", "With spin–orbit coupling a gap in r²SCAN+U is usually too narrow, so it needn't be nearer the real one than the gap without.", "r²SCAN+U can choose the wrong magnetic order, or give one to a crystal that really has none."], "caution": "Some of these results are doubtful; see the notes after them.", "structure": {"cell": {"a": 4.099, "c": 13.869}, "sites": [["La", "1a", 0, 0, 0], ["La", "1a", 0, 0, 0.4961], ["La", "1b", 0.5, 0.5, 0.6721], ["Np", "1b", 0.5, 0.5, 0.1747], ["O", "2c", 0.5, 0, 0.0877], ["O", "2c", 0.5, 0, 0.5841], ["Cl", "1a", 0, 0, 0.2682], ["Cl", "1a", 0, 0, 0.7697], ["Cl", "1b", 0.5, 0.5, 0.3982], ["Cl", "1b", 0.5, 0.5, 0.9028]], "relaxed_in": "r²SCAN+U (U = 1 eV on Np)", "before_relaxation": {"source": "a calculated one, made by putting other elements into a structure from the Materials Project or the Crystallography Open Database and relaxing it with the learned potential PET-OMat", "space_group": "P4mm", "cell": {"a": 4.1, "c": 13.873}, "sites": [["La", "1a", 0, 0, 0], ["La", "1a", 0, 0, 0.4956], ["La", "1b", 0.5, 0.5, 0.6719], ["Np", "1b", 0.5, 0.5, 0.1731], ["O", "2c", 0.5, 0, 0.09], ["O", "2c", 0.5, 0, 0.5841], ["Cl", "1a", 0, 0, 0.2679], ["Cl", "1a", 0, 0, 0.7726], ["Cl", "1b", 0.5, 0.5, 0.395], ["Cl", "1b", 0.5, 0.5, 0.9059]]}}, "values": {"formation_energy_eV_per_atom": -3.454, "energy_above_hull_meV_per_atom": 2, "band_gap_eV": 1.86, "gap_is_direct": false, "least_direct_gap_eV": 2.12, "density_g_per_cm3": 6.13, "volume_Å3_per_atom": 19.42, "magnetic_order": "ferromagnetic", "kind_of_order_is_decided_in_this_method": false, "net_moment_μB_per_formula_unit": 4.0, "band_gap_with_spin_orbit_eV": 1.57, "dimensions_of_bonding": 3, "is_polar": true, "nearest_neighbours_Å": {"La–O": 2.38, "Np–O": 2.38, "Np–Cl": 3.1, "La–Cl": 3.16}, "neighbours": {"La1, La2 and La3": "4 O at 2.38 to 2.39 Å and 5 Cl at 3.16 to 3.20 Å [1 more Cl at 3.72 to 3.80 Å]", "Np": "4 O at 2.38 Å and 5 Cl (1 at 3.10 and 4 at 3.17 Å) [1 more Cl at 3.77 Å]", "O1": "2 Np at 2.38 Å and 2 La at 2.38 Å", "O2": "4 La at 2.39 Å", "Cl1": "1 La at 3.16 Å and 4 Np at 3.17 Å", "Cl2 and Cl4": "5 La at 3.19 to 3.20 Å", "Cl3": "1 Np at 3.10 Å and 4 La at 3.20 Å"}, "shortest_distances_of_other_pairs_Å": {"La–Np": 3.78, "La–La": 3.79}, "lowest_mixture_of_other_formulas": [{"formula": "LaOCl", "space_group": "P4/nmm", "share_of_atoms": 0.75, "formation_energy_eV_per_atom": -3.552, "structure_is_from": "the Materials Project"}, {"formula": "NpOCl", "space_group": "P4/nmm", "share_of_atoms": 0.25, "formation_energy_eV_per_atom": -3.17, "structure_is_by_analogy": true}], "energy_above_that_mixture_meV_per_atom": 2}, "notes_on_the_results": {"notes": ["Through their 4 O and 5 Cl, La1 and La2 each share faces with 4 La, edges with 4 La and 4 Np, and corners with 4 La. Through its 4 O and 5 Cl, La3 shares faces with 4 La, edges with 8 La, and corners with 4 La. Through its 4 O and 5 Cl, Np shares faces with 4 Np, edges with 8 La, and corners with 4 Np.", "The magnetic order is undecided, since the lowest states are too close to rank with confidence.", "An order of the f orbitals shifts atoms by up to 0.02 Å, which is averaged out in the structure that is given. Before that averaging, Np has 4 O (1 at 2.34, 2 at 2.38 and 1 at 2.41 Å).", "Occupations of the f shells' natural orbitals, out of 1 for each spin, with U = 1 eV on Np: Np, majority 0.99 × 3, 0.97, 0.04, 0.03 × 2 and minority 0.04, 0.02 × 4, 0.01 × 2. These 5f orbitals are found without spin–orbit coupling, which would mix them, so the real states are combinations of them.", "The electrons with a U may settle in several states, and this is the lowest that a search found in this cell. The orbitals with a U have less symmetry than the starting structure, and the atoms were free to follow.", "The band gap is indirect, from a point near k = (0.5, 0.34, 0.48) to Γ. Both edges of the gap belong to the majority spin. The least direct gap within one spin lies at Γ. Here k is in the reciprocal axes of the conventional cell."]}, "run_times": {"relaxation_and_ground_state": ["r²SCAN+U single point, 16 runs (spin-polarised): from 33 s (24 atoms, 16 k-points, light settings) to 2.6 min (12 atoms, 36 k-points) on 4 vCPUs, summing to 15 min.", "r²SCAN+U single point, 2 runs (spin-polarised, light settings): 15 s (24 atoms, 25 k-points) and 28 s (48 atoms, 8 k-points) on 16 vCPUs (AMD EPYC).", "r²SCAN+U search for the lowest filling of the orbitals, 3 runs (12 atoms, spin-polarised, light settings): from 31 s (12 k-points) to 2.3 min (16 k-points) on 4 vCPUs, summing to 3.4 min.", "r²SCAN+U relaxation (12 atoms, 36 k-points, spin-polarised, 7 steps): 12 min on 4 vCPUs (Intel Xeon).", "r²SCAN+U relaxation, 6 runs (spin-polarised): from 52 s (12 atoms, 36 k-points, 5 steps) to 18 min (48 atoms, 48 k-points, 2 steps) on 16 vCPUs, summing to 28 min.", "r²SCAN+U single point with band energies, 2 runs (12 atoms, 192 k-points, spin-polarised): 42 s (bands at 81 k-points) and 42 s (bands at 13 k-points) on 16 vCPUs (AMD EPYC).", "r²SCAN+U single point with band energies (12 atoms, 32 k-points, bands at 14 k-points, spin-polarised): 2.0 min on 4 vCPUs (Intel Xeon).", "r²SCAN+U+SOC single point with band energies, 2 runs (12 atoms, 32 k-points): 1.9 min (bands at 14 k-points) and 10 min (with a search for the band edges over many further k-points) on 16 vCPUs (Intel Xeon).", "Together these used 13 vCPU-hours."]}}